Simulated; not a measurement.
{"formula": "KTl2PbCl5", "space_group": "Cmc2_1", "property": "orbital make-up of the electronic states", "method": {"name": "r²SCAN+rVV10, with Löwdin's projections of the states", "program": "our DFT code", "known_error": "In our tests on 61 crystals, our DFT code and VASP agreed within 0.05 eV on a centre and 1 point on a share nine times in ten, but another choice of orbitals often changes a share by 10 to 60% of itself, and typically moves a centre by 0.1 eV, or by 0.3 for an early metal's d and 0.7 for a metal's p."}, "notes": ["Our DFT code projects the states on free atoms' orbitals, made orthogonal by Löwdin's method, and our own script averages over energy, so counts and shares are approximate.", "A shell's centre is the mean energy of the middle 80% of its filled states, over all its element's atoms, and its marks are the means around their 10% and 90% points. Its count includes its share of the bonds, so a formally empty shell has one too.", "Energies are from the valence-band top, and states are counted down to −17 eV. A shell may have gaps between its marks, so its centre is a mean and needn't be a level. Weight in a distant band can pull a mark far out, and the centre too.", "The shares of the highest filled and the lowest empty state are means over any states that are degenerate with them. Those within 0.3 eV can differ, since a flatter band nearby can outweigh that state.", "The rest of the states lies in shells that aren't named, such as most elements' outer s, or in no orbital, as between the atoms. Most metals' empty p shells aren't projected on, so their neighbours' counts and shares take in part of that weight.", "These states are calculated without spin–orbit coupling, which would split Pb 6p and Tl 6p.", "The remaining notes are on the crystal's structure and ground state.", "Without spin–orbit coupling, the gap in r²SCAN+rVV10 of a halide of Tl or Pb is typically about 10% too narrow.", "With spin–orbit coupling a gap in r²SCAN+rVV10 is usually too narrow, so it needn't be nearer the real one than the gap without."], "caution": "The crystal's structure or ground state is in some doubt; see the notes after the results.", "structure": {"cell": {"a": 4.26, "b": 18.465, "c": 14.635}, "sites": [["K", "4a", 0, 0.0522, 0], ["Tl", "4a", 0, 0.3661, 0.1484], ["Tl", "4a", 0, 0.4278, 0.7953], ["Pb", "4a", 0, 0.2596, 0.3984], ["Cl", "4a", 0, 0.0083, 0.686], ["Cl", "4a", 0, 0.1092, 0.4598], ["Cl", "4a", 0, 0.2154, 0.028], ["Cl", "4a", 0, 0.2473, 0.7596], ["Cl", "4a", 0, 0.4108, 0.366]], "relaxed_in": "r²SCAN+rVV10", "starting_structure": "a calculated one from the Alexandria database"}, "values": {"filled_shells": {"K 3p": {"electrons_per_atom": 6.0, "centre_eV": -12.13, "lower_mark_eV": -12.3, "upper_mark_eV": -12.0}, "Tl 6s": {"electrons_per_atom": 1.9, "centre_eV": -3.24, "lower_mark_eV": -4.5, "upper_mark_eV": -0.4}, "Tl 6p": {"electrons_per_atom": 0.7, "centre_eV": null, "lower_mark_eV": null, "upper_mark_eV": -1.3}, "Pb 6s": {"electrons_per_atom": 2.0, "centre_eV": -6.14, "lower_mark_eV": -7.6, "upper_mark_eV": -0.5}, "Pb 6p": {"electrons_per_atom": 1.3, "centre_eV": null, "lower_mark_eV": null, "upper_mark_eV": -2.2}, "Cl 3p": {"electrons_per_atom": 5.5, "centre_eV": -1.85, "lower_mark_eV": -3.3, "upper_mark_eV": -0.8}}, "shares_within_0.3_eV_of_the_valence_band_top_percent": {"Cl 3p": 66, "Tl 6s": 28, "Pb 6s": 2, "Tl 6p": 2, "the rest": 1}, "shares_within_0.3_eV_of_the_conduction_band_bottom_percent": {"Pb 6p": 47, "Tl 6p": 33, "Cl 3p": 5, "Tl 6s": 1, "the rest": 13}, "shares_of_the_highest_filled_state_percent": {"Cl 3p": 63, "Tl 6s": 35, "Tl 6p": 1, "the rest": 1}, "shares_of_the_lowest_empty_state_percent": {"Pb 6p": 48, "Tl 6p": 35, "Cl 3p": 3, "Pb 6s": 1, "the rest": 14}}, "ground_state": {"method": "r²SCAN+rVV10", "program": "our DFT code", "energy_above_hull_meV_per_atom": 74, "magnetic_order": "none"}, "notes_on_the_results": {"notes": ["Part of Tl 6p lies far down, among the s bands, which pull its lower mark down to −14.1 eV, and can pull its centre too, which comes out at −4.47 eV, so neither is given as a value.", "Part of Pb 6p lies far down, among the s bands, which pull its lower mark down to −14.3 eV, and can pull its centre too, which comes out at −4.38 eV, so neither is given as a value.", "The highest energy at which K 3p holds most of the states is −11.99 eV, and the next band begins 2.10 eV above that.", "The remaining notes are on the crystal's structure and ground state.", "The crystal's relaxation moved far from the starting structure."]}, "run_times": {"this_property": ["Our DFT code, r²SCAN+rVV10 single point with density of states (18 atoms, 108 k-points, 784-point k-mesh for the density of states): 3.8 min on 16 vCPUs (Intel Xeon)."]}}